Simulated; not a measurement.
{"formula": "LaAl3O6", "space_group": "C2/c", "property": "Seebeck coefficient against doping and temperature", "of": {"carriers": "electrons"}, "method": {"name": "Boltzmann equation at a constant relaxation time, on r²SCAN's bands with spin–orbit coupling", "program": "The DFT code and BoltzTraP2 26.3.1", "known_error": "In our only tests with gaps over 1 eV in r²SCAN, on three oxides and TiCoSb, whose gaps reach 2.2 eV, it fell short of all 14 measured coefficients, typically by a third."}, "notes": ["BoltzTraP2 interpolated the bands from 158 k-points that symmetry leaves distinct, and misses further points near the edges by about 1 meV.", "Each mass is that of one parabolic band with as many electrons and the same conductivity or Seebeck coefficient.", "The values without an axis are for grains of all orientations side by side. In so low a symmetry the axes are the conductivity's principal ones, which are found anew at each doping and temperature.", "While one sign of carrier conducts, the coefficient depends on how the relaxation time changes with energy, and not on its length. The second set of values has scattering in proportion to the density of states, which in doped crystals missed measurements by more, nearly always falling short, and sometimes had the wrong sign.", "The highest power factor is sought among the dopings of 10¹⁷ to 10²¹ per cm³ that give the coefficient the carriers' own sign, and leave the Fermi level within 0.5 eV of the gap.", "Doping only moves the Fermi level in the static crystal's bands, which is crude at 10²¹ per cm³. Phonon drag and polarons are left out, and whether the crystal can be so doped or so heated isn't calculated.", "The remaining notes are on the crystal's structure and ground state.", "The gap in r²SCAN is typically 20 to 30% too narrow, by our tests."], "caution": "Some of these results are doubtful; see the notes after them.", "values": {"net_doping_per_cm3": [1e+18, 1e+19, 1e+20, 1e+21], "seebeck_coefficient_microvolt_per_K": {"300 K": [-399, -209, -66, null], "600 K": [-490, -294, -121, null], "900 K": [-543, -346, -163, null]}, "seebeck_coefficient_with_scattering_by_density_of_states_microvolt_per_K": {"300 K": [-349, -165, -40, null], "600 K": [-439, -245, -81, null], "900 K": [-490, -294, -115, null]}, "seebeck_coefficient_by_axis_microvolt_per_K": {"best conducting": {"300 K": [-400, -209, -67, null], "600 K": [-491, -295, -123, null], "900 K": [-545, -348, -165, null]}, "second": {"300 K": [-399, -209, -67, null], "600 K": [-490, -295, -122, null], "900 K": [-544, -347, -164, null]}, "third": {"300 K": [-399, -208, -66, null], "600 K": [-488, -293, -119, null], "900 K": [-540, -343, -159, null]}}, "conductivity_over_relaxation_time_1e18_per_ohm_m_s": {"300 K": [0.057, 0.57, 5.3, null], "600 K": [0.055, 0.54, 5.2, null], "900 K": [0.052, 0.51, 4.9, null]}, "conductivity_over_relaxation_time_by_axis_1e18_per_ohm_m_s": {"best conducting": {"300 K": [0.059, 0.58, 5.5, null], "600 K": [0.057, 0.56, 5.4, null], "900 K": [0.054, 0.53, 5.1, null]}, "second": {"300 K": [0.057, 0.57, 5.4, null], "600 K": [0.055, 0.55, 5.2, null], "900 K": [0.052, 0.52, 4.9, null]}, "third": {"300 K": [0.055, 0.55, 5.1, null], "600 K": [0.053, 0.52, 4.9, null], "900 K": [0.049, 0.49, 4.6, null]}}, "fermi_level_above_the_conduction_band_bottom_eV": {"300 K": [-0.05, 0.02, 0.15, null], "600 K": [-0.17, -0.04, 0.14, null], "900 K": [-0.3, -0.12, 0.11, null]}, "conductivity_mass_in_electron_masses": {"300 K": [0.49, 0.5, 0.53, null], "600 K": [0.52, 0.52, 0.55, null], "900 K": [0.55, 0.55, 0.58, null]}, "seebeck_mass_in_electron_masses": {"300 K": [0.48, 0.48, 0.49, null], "600 K": [0.49, 0.49, 0.49, null], "900 K": [0.49, 0.49, 0.49, null]}, "highest_power_factor_over_relaxation_time_1e10_W_per_m_K2_s": {"300 K": 2.8, "600 K": 7.7, "900 K": 13}, "doping_at_that_power_factor_per_cm3": {"300 K": 3e+19, "600 K": 8e+19, "900 K": 1e+20}, "seebeck_coefficient_at_that_power_factor_microvolt_per_K": {"300 K": -129, "600 K": -136, "900 K": -149}, "gap_of_these_bands_eV": 4.67}, "structure": {"cell": {"a": 10.789, "b": 8.885, "c": 6.231, "beta": 119.05}, "sites": [["La", "4e", 0, 0.1852, 0.25], ["Al", "4e", 0, 0.8083, 0.25], ["Al", "8f", 0.2044, 0.4411, 0.1755], ["O", "8f", 0.103, 0.2842, 0.0215], ["O", "8f", 0.1097, 0.0805, 0.6807], ["O", "8f", 0.1727, 0.4292, 0.4356]], "relaxed_in": "r²SCAN", "starting_structure": "a calculated one from the Alexandria database"}, "ground_state": {"method": "r²SCAN", "program": "dft", "energy_above_hull_meV_per_atom": 103, "magnetic_order": "none"}, "notes_on_the_results": {"notes": ["The bands have a gap of 4.68 eV, against a gap of 4.67 eV without spin–orbit coupling. r²SCAN puts empty f bands too low and filled ones too high, so these results would be unreliable if the narrow f bands of La lay near a band edge, which this calculation doesn't tell.", "Within 0.3 eV of their bottom, the conduction bands have minima at Γ (one valley).", "A null Seebeck coefficient at one doping is where the Fermi level would lie over 0.5 eV beyond the gap, which wasn't calculated."]}, "run_times": {"this_property": ["r²SCAN+SOC single point with band energies, 3 runs (20 atoms, 36 k-points): from 59 s (bands at 40 k-points) to 2.2 min (bands at 104 k-points) on 16 vCPUs (Intel Xeon), summing to 4.6 min.", "BoltzTraP2, band interpolation and Boltzmann transport (20 atoms, 22 bands, 158 irreducible k-points): 6 s on 4 vCPUs (AMD EPYC).", "BoltzTraP2, band interpolation and search for valleys (20 atoms, 22 bands, 158 irreducible k-points): 2 s on 4 vCPUs (AMD EPYC).", "Together these used 75 vCPU-minutes."]}}